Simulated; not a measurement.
{"material": "amorphous Co₇₁P₂₀B₉", "nominal_atomic_percent": {"B": 9.0, "Co": 71.0, "P": 20.0}, "how_its_cells_were_made": "The learned potential PET-OMat-S 1.0 cooled 4 melts of about 100 atoms (starting temperature 2300 to 2400 K) at 63 to 67 K/ps, with its pressure corrected to DFT's, to 45% of their starting temperature, and then to 300 K in a few ps. VASP, in r²SCAN at one k-point, with collinear spin from a ferromagnetic start, then relaxed each glass's atoms and volume at 0 K. So fast a quench leaves more disorder than a real glass has, and the composition may really crystallise or unmix.", "cell": "Number 2 of 4. One cell's values scatter about the glass's.", "atoms_in_the_cell": {"B": 9, "Co": 71, "P": 20}, "structure": {"method": "A learned potential's quench, relaxed in r²SCAN by VASP.", "cubic_cell_side_angstrom": 10.124, "positions_angstrom": {"B": [[0.75, 3.13, 8.17], [9.64, 2.05, 5.19], [2.88, 4.34, 0.71], [0.85, 2.43, 2.07], [2.33, 7.4, 5.8], [9.65, 0.64, 2.4], [3.52, 8.05, 4.67], [7.42, 3.95, 7.07], [4.03, 4.84, 5.7]], "Co": [[6.36, 0.39, 9.56], [8.6, 10.06, 0.62], [0.52, 5.78, 4.94], [10.0, 3.46, 3.66], [10.06, 7.91, 10.04], [5.51, 3.43, 6.11], [4.96, 7.37, 3.44], [3.99, 1.36, 6.08], [6.69, 5.55, 5.91], [0.57, 8.97, 2.05], [7.49, 8.28, 9.43], [6.76, 1.42, 1.66], [2.23, 3.84, 2.57], [0.48, 5.24, 8.44], [2.47, 7.87, 0.65], [6.37, 1.29, 5.96], [5.04, 8.45, 9.55], [3.85, 0.32, 9.53], [8.69, 5.98, 10.12], [8.53, 9.03, 3.06], [6.51, 2.93, 8.46], [8.92, 5.39, 6.67], [8.01, 3.44, 5.29], [2.43, 9.66, 5.31], [6.94, 5.47, 8.45], [8.49, 1.68, 6.93], [9.67, 6.45, 2.43], [6.41, 8.98, 1.5], [2.91, 6.07, 4.21], [6.98, 7.78, 7.05], [5.03, 9.76, 7.43], [8.16, 1.5, 3.77], [6.14, 6.53, 0.48], [3.81, 3.19, 4.4], [4.64, 4.82, 7.7], [2.34, 5.63, 6.79], [0.8, 3.34, 0.11], [4.43, 0.47, 2.03], [4.97, 9.55, 4.69], [0.73, 0.96, 6.72], [4.98, 3.13, 2.29], [7.25, 6.51, 3.09], [1.42, 9.49, 8.99], [9.83, 1.36, 8.83], [4.82, 4.16, 10.08], [3.76, 5.79, 1.81], [0.67, 0.96, 0.7], [8.71, 7.28, 5.08], [2.04, 1.75, 8.78], [7.55, 3.86, 2.88], [2.92, 2.27, 0.85], [8.86, 3.67, 8.55], [7.3, 4.02, 0.45], [0.57, 7.32, 6.94], [2.78, 3.25, 6.74], [4.35, 2.28, 8.23], [2.6, 4.16, 8.88], [1.0, 7.96, 4.31], [3.1, 8.06, 7.53], [0.27, 3.56, 6.34], [0.09, 0.3, 4.32], [9.0, 2.4, 1.59], [1.87, 0.84, 2.79], [9.23, 9.27, 7.95], [1.65, 2.03, 4.82], [7.76, 9.55, 5.34], [5.24, 5.05, 4.04], [4.58, 6.83, 5.9], [2.99, 8.76, 2.9], [3.69, 6.23, 9.46], [1.31, 5.67, 0.69]], "P": [[2.83, 0.13, 7.45], [8.79, 6.98, 8.13], [1.88, 4.16, 4.84], [6.59, 10.12, 3.37], [4.49, 7.95, 1.43], [7.19, 9.98, 7.59], [8.66, 5.24, 4.23], [3.61, 1.04, 3.98], [6.18, 2.76, 4.13], [5.94, 5.05, 1.95], [9.94, 9.09, 5.91], [1.72, 7.05, 8.87], [9.52, 4.51, 1.37], [5.19, 6.98, 8.0], [6.53, 7.69, 4.88], [2.44, 9.98, 0.93], [8.17, 7.69, 1.36], [7.97, 1.93, 9.81], [5.08, 1.98, 0.33], [1.69, 6.86, 2.49]]}}, "density": {"method": "The volume that VASP's r²SCAN gave after the learned potential's quench.", "known_error": "Against 31 measured amorphous metals it was 3% high on average, and its root-mean-square error in a change was 9%.", "g_per_cm3": 7.84}}